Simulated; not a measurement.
{"material": "amorphous SiO₂/largely crystalline HfO₂ with an oxide layer of 75% Li and 25% Ca", "family": "dipole layers between amorphous silica and largely crystalline hafnia", "design": {"dopant": "Li", "codopant": "Ca", "share": 25}, "added_cations_1e14_per_cm2": {"Ca": 1.81, "Li": 5.44}, "method": "Learned potentials made this structure. NEP89 quenched the two films, and PET-MAD relaxed them, and then, with every mass set to 25 u, melted the middle of the stack at 5000 K, held it at 3200 K for 4.5 ps, cooled it to 1400 K in 9 ps and then to 100 K, and relaxed it. r²SCAN at 500 eV (PAW, Γ point, dipole correction) then relaxed it for up to 12 steps, towards 0.12 eV/Å. Atoms tagged 0 stayed where the potentials put them, and those tagged 2 moved as one body. The undoped stacks' and crystalline oxides' values were calculated beforehand in the DFT code, with the same PAW files. A threshold shift is the vacuum step of a blank, which is the same stack with a layer of HfO₂, less this stack's.", "check_against_measurements": "This method missed its check: for six elements, differences between mean shifts were 0.32 V off, where 0.25 was allowed and predicting no change gives 0.44. That supports a large change's direction, and not its size. The other quantities are unchecked. No measured shift was compared for Ca. No measured shift was compared for Li.", "limits": "There is no silicon channel, gate metal or fixed charge, and the layer was put at the interface by hand. The potentials have no explicit long-range electrostatics. PET-MAD's energies favour large dipoles more than r²SCAN's do, so it probably exaggerates differences between layers. The slab's free faces can set its gap. The melt's height is fixed by an assumed volume for each oxide, which the added thickness mostly repeats.", "note": "This is one small glass. Its step scatters from glass to glass by 0.6 to 1.2 V, depending on the layer, so only the mean of many is a prediction. A state's shares are as the DFT code divides it among the atoms, and another division would give other shares.", "zero_of_the_shifts": "The blank only adds HfO₂ to HfO₂, which should shift nothing, yet its vacuum step lies 0.26 ± 0.05 V from that of the stack with no layer, for an unknown cause. So the zero of these shifts is unsure by about that much, and those from the blank were mostly more negative than the measured ones.", "threshold_shift_of_all_cells_V": {"mean": -0.872, "standard_error": 0.086, "cells": 127, "mean_from_the_stack_with_no_layer": -0.613}, "r2SCAN": {"vacuum_step_hafnia_less_silica_eV": -2.431, "slab_gap_eV": 3.27, "highest_filled_state_shares": {"O": 0.94, "Si": 0.06, "Hf": 0.0, "Li": 0.0, "Ca": 0.0}, "lowest_empty_state_shares": {"O": 0.4, "Si": 0.0, "Hf": 0.59, "Li": 0.0, "Ca": 0.0}, "threshold_shift_V": 1.08, "largest_force_left_eV_per_angstrom": 0.477, "dopants": {"Ca": {"effective_coordination_number": 4.13, "oxygen_bond_angstrom": 2.235, "share_of_its_oxygens_on_Si": 0.56, "share_of_its_oxygens_on_Hf": 0.67}, "Li": {"effective_coordination_number": 3.28, "oxygen_bond_angstrom": 1.935, "share_of_its_oxygens_on_Si": 0.58, "share_of_its_oxygens_on_Hf": 0.74}}, "Si_O_Si_bridges": 39, "oxygens_on_one_Si": 17, "O_O_bonds": 0}, "structure_from_the_learned_potentials": {"cell_angstrom": [10.5, 10.5, 28.0], "elements": "O O O O Si O O Si O Si O Si O O O O O Si Si O O Si Si Si O Si O O O Si O O O Si Si O O O Si O Si O O Si O Si O O Si O O O O O Si O O O O O O Si O Si Si O O O Si O O Si O O Hf O O O O O Hf O Hf Hf O O O Hf Hf O Hf Hf O O Hf Hf O O O O O O O O O Hf O O Hf Hf O O O O O O O Hf O O O Hf Hf Hf O Hf Hf O O O Hf O O O Hf O O O Hf O Hf O Hf O O O Li Li Li O Li Li O Ca O Ca Li", "tags": "1110101011001110101010100111111101010000011100000000000110011100111100011122121222121121222221111111221212212122121121211121112222122112211121221111111111111", "positions_angstrom": [[1.819, 5.521, 11.392], [7.391, 7.989, 9.894], [5.617, 4.758, 13.466], [5.884, 2.443, 5.734], [5.631, 4.578, 11.888], [0.564, 1.267, 5.649], [0.963, 2.434, 14.787], [8.22, 1.629, 8.534], [8.595, 5.66, 9.252], [3.142, 5.896, 10.526], [4.979, 0.571, 7.499], [3.121, 4.092, 7.917], [7.103, 4.636, 11.148], [1.368, 9.446, 10.112], [0.747, 0.468, 12.345], [8.508, 2.124, 5.494], [9.364, 10.03, 10.815], [9.2, 8.319, 6.111], [1.429, 8.036, 9.271], [8.0, 7.351, 5.505], [5.66, 1.052, 10.022], [5.835, 0.018, 8.752], [9.928, 8.416, 15.258], [1.862, 1.843, 9.011], [3.276, 1.653, 5.865], [5.423, 8.084, 8.276], [8.494, 2.692, 9.854], [3.256, 4.939, 9.256], [0.315, 6.954, 9.764], [4.13, 10.138, 13.218], [9.898, 4.558, 11.015], [2.823, 7.423, 9.967], [7.012, 6.582, 7.782], [0.244, 5.956, 11.111], [3.934, 6.487, 6.404], [4.996, 9.169, 9.447], [9.583, 1.3, 7.731], [5.411, 6.386, 5.709], [4.66, 1.943, 6.684], [0.157, 7.94, 5.462], [6.974, 6.236, 6.181], [4.027, 0.754, 12.063], [3.171, 1.929, 9.942], [2.231, 3.46, 15.055], [1.915, 0.639, 7.92], [9.534, 1.0, 6.127], [1.792, 3.168, 8.049], [2.84, 7.321, 5.544], [8.152, 7.243, 8.742], [7.395, 0.229, 8.346], [2.162, 9.77, 5.659], [4.149, 7.168, 7.845], [7.429, 4.682, 5.863], [3.195, 5.057, 6.629], [1.643, 8.293, 6.042], [4.949, 3.158, 11.45], [8.442, 0.702, 14.151], [9.048, 9.944, 5.86], [7.467, 2.858, 7.776], [10.189, 6.832, 12.322], [3.259, 8.829, 12.738], [8.457, 4.328, 10.227], [4.41, 3.12, 7.773], [1.981, 0.748, 6.274], [4.481, 1.755, 10.862], [0.64, 1.488, 9.993], [6.217, 8.972, 7.308], [8.447, 8.384, 14.518], [7.337, 3.072, 6.168], [9.196, 7.953, 7.714], [1.437, 8.235, 7.638], [0.329, 0.094, 10.787], [7.581, 3.203, 18.924], [7.578, 0.569, 18.768], [2.33, 0.53, 22.11], [0.578, 6.929, 22.534], [4.411, 0.64, 18.215], [2.334, 9.777, 20.526], [7.601, 8.546, 18.793], [5.831, 9.784, 20.522], [9.329, 0.532, 22.108], [5.831, 7.258, 20.723], [10.412, 0.966, 14.011], [5.83, 0.534, 22.107], [7.693, 5.65, 18.403], [2.148, 3.71, 16.728], [5.83, 2.007, 20.717], [7.806, 1.964, 17.289], [7.581, 8.371, 21.006], [7.581, 4.489, 22.479], [5.83, 5.784, 22.111], [0.582, 3.117, 21.008], [4.082, 4.488, 22.483], [0.306, 5.817, 18.076], [7.06, 9.939, 14.861], [4.183, 7.44, 16.935], [2.49, 8.83, 16.718], [4.542, 5.767, 11.336], [5.729, 9.833, 13.46], [9.512, 0.779, 17.138], [0.58, 4.487, 22.479], [9.331, 7.252, 20.713], [9.077, 3.444, 16.772], [7.584, 6.931, 22.533], [6.593, 0.582, 16.381], [7.581, 3.121, 21.005], [2.33, 7.25, 20.72], [3.65, 7.222, 15.026], [4.079, 8.369, 21.01], [9.349, 4.53, 18.406], [7.581, 9.739, 22.481], [0.579, 9.736, 22.477], [0.603, 7.35, 14.969], [2.33, 2.0, 20.718], [3.383, 10.39, 14.636], [4.232, 8.648, 18.774], [4.078, 6.93, 22.538], [5.985, 4.517, 18.359], [9.332, 2.003, 20.719], [0.352, 9.749, 14.89], [2.891, 6.397, 17.968], [2.001, 4.752, 18.442], [4.08, 3.12, 21.008], [5.997, 9.889, 18.279], [5.493, 5.938, 17.065], [2.342, 8.626, 14.638], [2.33, 5.78, 22.112], [5.83, 4.536, 20.524], [4.08, 1.68, 22.534], [4.082, 9.738, 22.483], [3.799, 2.259, 17.164], [7.579, 1.681, 22.532], [9.328, 9.78, 20.523], [2.079, 1.172, 17.531], [2.522, 9.971, 18.372], [9.331, 4.53, 20.522], [0.58, 1.678, 22.537], [0.668, 9.025, 18.84], [9.27, 9.764, 18.4], [0.513, 3.315, 18.935], [9.33, 5.783, 22.106], [3.98, 3.593, 18.746], [0.581, 8.366, 21.005], [2.333, 4.529, 20.527], [5.876, 3.06, 16.936], [5.932, 8.686, 16.523], [5.375, 3.557, 14.819], [0.99, 7.465, 17.527], [3.899, 5.673, 13.856], [2.213, 4.769, 14.199], [0.463, 2.164, 17.174], [0.768, 5.892, 13.753], [9.481, 8.396, 16.818], [7.509, 7.125, 16.87], [3.692, 2.687, 15.163], [8.534, 8.303, 11.778], [3.418, 9.048, 10.8]]}, "structure_after_r2SCAN": {"cell_angstrom": [10.5, 10.5, 28.0], "elements": "O O O O Si O O Si O Si O Si O O O O O Si Si O O Si Si Si O Si O O O Si O O O Si Si O O O Si O Si O O Si O Si O O Si O O O O O Si O O O O O O Si O Si Si O O O Si O O Si O O Hf O O O O O Hf O Hf Hf O O O Hf Hf O Hf Hf O O Hf Hf O O O O O O O O O Hf O O Hf Hf O O O O O O O Hf O O O Hf Hf Hf O Hf Hf O O O Hf O O O Hf O O O Hf O Hf O Hf O O O Li Li Li O Li Li O Ca O Ca Li", "tags": "1110101011001110101010100111111101010000011100000000000110011100111100011122121222121121222221111111221212212122121121211121112222122112211121221111111111111", "positions_angstrom": [[1.837, 5.657, 11.462], [7.488, 7.957, 9.945], [6.006, 4.775, 13.16], [5.884, 2.443, 5.734], [5.762, 4.675, 11.601], [0.564, 1.267, 5.649], [1.895, 2.297, 14.66], [8.22, 1.629, 8.534], [8.74, 5.654, 9.04], [3.14, 5.961, 10.502], [4.979, 0.571, 7.499], [3.121, 4.092, 7.917], [7.164, 4.768, 10.804], [1.302, 9.512, 10.133], [0.772, 0.591, 12.39], [8.508, 2.124, 5.494], [9.333, 10.192, 10.874], [9.2, 8.319, 6.111], [1.426, 8.121, 9.28], [8.0, 7.351, 5.505], [5.637, 0.974, 10.051], [5.835, 0.018, 8.752], [10.732, 8.491, 14.861], [1.862, 1.843, 9.011], [3.276, 1.653, 5.865], [5.492, 8.067, 8.02], [8.556, 2.703, 9.813], [3.184, 4.955, 9.267], [0.346, 7.009, 9.763], [4.814, 10.357, 13.087], [9.955, 4.609, 10.923], [2.836, 7.497, 9.966], [7.012, 6.582, 7.782], [0.228, 6.036, 11.102], [3.934, 6.487, 6.404], [5.176, 9.078, 9.288], [9.583, 1.3, 7.731], [5.411, 6.386, 5.709], [4.66, 1.943, 6.684], [0.157, 7.94, 5.462], [6.974, 6.236, 6.181], [4.386, 1.159, 12.254], [3.164, 1.847, 9.986], [3.199, 3.302, 14.764], [1.915, 0.639, 7.92], [9.534, 1.0, 6.127], [1.792, 3.168, 8.049], [2.84, 7.321, 5.544], [8.152, 7.243, 8.742], [7.395, 0.229, 8.346], [2.162, 9.77, 5.659], [4.149, 7.168, 7.845], [7.429, 4.682, 5.863], [3.195, 5.057, 6.629], [1.643, 8.293, 6.042], [5.01, 3.351, 11.052], [8.908, 1.127, 14.61], [9.048, 9.944, 5.86], [7.467, 2.858, 7.776], [10.101, 6.866, 12.291], [3.916, 9.094, 12.527], [8.567, 4.366, 10.052], [4.41, 3.12, 7.773], [1.981, 0.748, 6.274], [4.54, 1.87, 10.812], [0.638, 1.564, 10.001], [6.197, 8.908, 6.96], [9.196, 8.774, 14.293], [7.337, 3.072, 6.168], [9.196, 7.953, 7.714], [1.437, 8.235, 7.638], [0.318, 0.202, 10.841], [8.561, 3.136, 18.49], [8.553, 0.531, 18.165], [3.322, 0.482, 21.718], [1.569, 6.88, 22.143], [5.274, 0.597, 18.197], [3.325, 9.728, 20.134], [8.551, 8.539, 18.426], [6.823, 9.736, 20.131], [10.321, 0.483, 21.716], [6.822, 7.209, 20.332], [10.958, 1.074, 14.234], [6.822, 0.486, 21.715], [8.726, 5.601, 17.981], [3.286, 3.579, 16.417], [6.822, 1.959, 20.325], [8.685, 1.96, 16.7], [8.573, 8.322, 20.614], [8.573, 4.44, 22.088], [6.822, 5.735, 21.72], [1.574, 3.068, 20.616], [5.073, 4.439, 22.091], [1.336, 5.693, 17.664], [7.556, 10.083, 14.704], [5.088, 7.371, 16.572], [3.312, 8.659, 16.458], [4.575, 5.874, 11.273], [6.457, 10.058, 13.086], [10.551, 0.731, 16.65], [1.572, 4.438, 22.088], [10.323, 7.204, 20.322], [10.052, 3.381, 16.314], [8.575, 6.882, 22.142], [6.879, 0.721, 16.214], [8.573, 3.072, 20.614], [3.322, 7.201, 20.328], [4.464, 7.205, 14.679], [5.071, 8.32, 20.618], [10.344, 4.429, 17.98], [8.572, 9.69, 22.09], [1.571, 9.688, 22.085], [1.345, 7.387, 14.431], [3.322, 1.951, 20.327], [4.364, 10.286, 14.649], [5.191, 8.57, 18.384], [5.07, 6.881, 22.146], [6.988, 4.509, 17.959], [10.323, 1.954, 20.327], [1.222, 9.79, 14.65], [3.977, 6.256, 17.684], [3.022, 4.638, 18.061], [5.072, 3.072, 20.616], [6.87, 9.899, 17.978], [6.499, 5.98, 16.704], [3.136, 8.629, 14.402], [3.322, 5.732, 21.72], [6.822, 4.487, 20.133], [5.071, 1.631, 22.142], [5.073, 9.689, 22.092], [4.918, 2.065, 16.783], [8.571, 1.633, 22.14], [10.32, 9.732, 20.132], [3.132, 1.056, 17.077], [3.472, 9.91, 18.033], [10.323, 4.481, 20.13], [1.572, 1.629, 22.146], [1.599, 8.992, 18.491], [10.229, 9.733, 17.981], [1.495, 3.209, 18.539], [10.322, 5.734, 21.714], [5.056, 3.458, 18.374], [1.573, 8.317, 20.614], [3.324, 4.48, 20.135], [6.925, 3.204, 16.43], [6.843, 8.724, 16.164], [6.24, 3.596, 14.49], [1.78, 7.447, 17.179], [4.474, 5.686, 13.598], [2.996, 4.623, 13.949], [1.552, 2.075, 16.881], [1.569, 5.721, 13.465], [10.446, 8.3, 16.462], [8.453, 7.147, 16.533], [4.661, 2.54, 14.777], [8.552, 8.42, 11.782], [3.812, 8.94, 10.665]]}, "run_times": ["melt and quench of 2 cells with the learned potential PET-MAD, 64 runs (157 atoms): 1,968 to 5,883 s each on 4 vCPUs (AMD EPYC, Intel Xeon).", "r²SCAN relaxation, 127 runs (157 atoms): 94 to 970 s each on 16 vCPUs (AMD EPYC, Intel Xeon).", "HSE06 single point, 4 runs (157 atoms): 369 to 795 s each on 16 vCPUs (AMD EPYC, Intel Xeon)."]}